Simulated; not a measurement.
{"material": "amorphous SiO₂/largely crystalline HfO₂ with an oxide layer of 75% Eu and 25% Pr", "family": "dipole layers between amorphous silica and largely crystalline hafnia", "design": {"dopant": "Eu", "codopant": "Pr", "share": 25}, "added_cations_1e14_per_cm2": {"Eu": 5.44, "Pr": 1.81}, "method": "Learned potentials made this structure. NEP89 quenched the two films, and PET-MAD relaxed them, and then, with every mass set to 25 u, melted the middle of the stack at 5000 K, held it at 3200 K for 4.5 ps, cooled it to 1400 K in 9 ps and then to 100 K, and relaxed it. r²SCAN in VASP at 420 eV (PAW, Γ point, dipole correction) then relaxed it for up to 12 steps, towards 0.12 eV/Å. Atoms tagged 0 stayed where the potentials put them, and those tagged 2 moved as one body. A threshold shift is the vacuum step of a blank, which is the same stack with a layer of HfO₂, less this stack's. The learned potential is poor for open 4f shells, so it melted Y in place of Eu, and only the DFT relaxation tells the two apart. There Eu is trivalent, with its 4f electrons held in the core, so their levels are left out of the gap. The learned potential is poor for open 4f shells, so it melted La in place of Pr, and only the DFT relaxation tells the two apart. There Pr is trivalent, with its 4f electrons held in the core, so their levels are left out of the gap. Our DFT code has no PAW file of Eu, Gd or Yb with 4f in the core, so VASP calculated these cells. The undoped ones are our DFT code's.", "check_against_measurements": "This method missed its check: for six elements, differences between mean shifts were 0.32 V off, where 0.25 was allowed and predicting no change gives 0.44. That supports a large change's direction, and not its size. The other quantities are unchecked. No measured shift was compared for Eu. No measured shift was compared for Pr.", "limits": "There is no silicon channel, gate metal or fixed charge, and the layer was put at the interface by hand. The potentials have no explicit long-range electrostatics. PET-MAD's energies favour large dipoles more than r²SCAN's do, so it probably exaggerates differences between layers. The slab's free faces can set its gap. The melt's height is fixed by an assumed volume for each oxide, which the added thickness mostly repeats.", "note": "This is one small glass. Its step scatters from glass to glass by 0.6 to 1.2 V, depending on the layer, so only the mean of many is a prediction. A state's shares are of its weight inside VASP's PAW spheres, and another division would give other shares.", "caution": "Some of these results are doubtful; see the notes after them.", "zero_of_the_shifts": "The blank only adds HfO₂ to HfO₂, which should shift nothing, yet its vacuum step lies 0.26 ± 0.05 V from that of the stack with no layer, for an unknown cause. So the zero of these shifts is unsure by about that much, and those from the blank were mostly more negative than the measured ones.", "threshold_shift_of_all_cells_V": {"mean": -0.383, "standard_error": 0.066, "cells": 128, "mean_from_the_stack_with_no_layer": -0.118}, "r2SCAN": {"vacuum_step_hafnia_less_silica_eV": -0.739, "slab_gap_eV": 3.865, "highest_filled_state_shares": {"O": 0.93, "Si": 0.0, "Hf": 0.07, "Eu": 0.0, "Pr": 0.0}, "lowest_empty_state_shares": {"O": 0.21, "Si": 0.01, "Hf": 0.18, "Eu": 0.58, "Pr": 0.03}, "threshold_shift_V": -1.086, "largest_force_left_eV_per_angstrom": 0.104, "dopants": {"Eu": {"effective_coordination_number": 4.75, "oxygen_bond_angstrom": 2.291, "share_of_its_oxygens_on_Si": 0.27, "share_of_its_oxygens_on_Hf": 0.5}, "Pr": {"effective_coordination_number": 5.78, "oxygen_bond_angstrom": 2.398, "share_of_its_oxygens_on_Si": 0.33, "share_of_its_oxygens_on_Hf": 0.42}}, "Si_O_Si_bridges": 44, "oxygens_on_one_Si": 7, "O_O_bonds": 0}, "structure_from_the_learned_potentials": {"cell_angstrom": [10.5, 10.5, 29.0], "elements": "O Si O O O O O O Si Si O O O Si O O O Si O O Si O O O Si Si O Si Si Si Si O O O O O O Si Si O Si O Si O O O O O Si Si O O O Si O O O Si O O Si O Si O O Si Si O O O O O Hf O O O Hf O O O O O O O O O Hf O Hf O O O O O O O Hf O O O O O Hf O Hf O O O Hf O Hf Hf Hf O O O Hf O Hf Hf O O O Hf Hf O Hf O Hf O O Hf O O O Hf O Hf Hf Hf O Hf O O Eu Eu O Eu Eu O O Pr O O Eu Pr O O O O O O Eu O", "tags": "11000011000111110101000110110001100010001001010111000100100101010110100021211122221122221212212211122111121222221212111121122122212211111212211111111111111111111111", "positions_angstrom": [[3.105, 6.474, 16.471], [0.809, 1.063, 9.073], [7.84, 9.416, 5.498], [8.157, 5.403, 7.288], [1.144, 0.239, 5.745], [3.814, 4.537, 5.486], [6.814, 9.005, 10.181], [6.584, 1.018, 9.641], [5.002, 1.686, 6.021], [2.759, 5.348, 6.448], [5.724, 2.92, 5.275], [3.276, 10.092, 12.102], [4.37, 10.199, 9.646], [3.174, 0.151, 10.65], [8.603, 4.534, 12.431], [7.606, 6.642, 11.093], [7.448, 3.324, 8.796], [8.856, 5.559, 11.228], [1.737, 1.59, 7.867], [2.343, 7.36, 10.927], [8.158, 5.497, 5.66], [0.932, 2.723, 5.547], [3.029, 6.828, 5.867], [9.14, 4.947, 9.724], [4.552, 4.573, 13.221], [9.995, 9.21, 8.551], [10.264, 8.46, 10.0], [1.565, 2.899, 11.097], [6.322, 9.556, 6.064], [4.019, 7.942, 6.482], [8.679, 4.283, 8.338], [4.666, 5.875, 9.984], [10.289, 6.35, 11.512], [1.177, 5.092, 6.347], [6.14, 9.698, 7.682], [0.122, 8.522, 5.502], [1.054, 2.914, 12.553], [4.744, 5.787, 8.344], [5.435, 4.437, 5.729], [9.903, 0.354, 8.6], [3.902, 6.767, 11.188], [5.652, 0.36, 5.404], [0.051, 3.935, 6.125], [3.095, 1.876, 10.84], [9.838, 3.474, 7.52], [4.973, 3.254, 9.493], [8.956, 8.503, 7.538], [1.71, 0.02, 9.954], [0.665, 7.699, 11.186], [6.181, 2.376, 8.873], [4.578, 7.365, 7.919], [5.369, 8.294, 5.651], [9.338, 4.465, 5.171], [6.744, 7.99, 11.491], [8.583, 6.984, 5.26], [2.973, 9.179, 6.392], [0.514, 2.348, 10.018], [1.333, 9.26, 6.349], [5.412, 1.902, 7.566], [2.555, 4.128, 10.634], [9.041, 8.372, 5.916], [7.381, 8.541, 12.874], [1.845, 1.586, 6.248], [3.464, 3.885, 14.205], [5.596, 4.886, 7.292], [3.981, 3.326, 10.706], [5.97, 10.041, 9.277], [3.397, 1.702, 5.838], [0.543, 8.497, 12.599], [3.217, 5.222, 8.031], [0.969, 8.95, 7.906], [6.674, 5.241, 5.031], [6.476, 7.806, 23.543], [6.509, 1.916, 14.593], [10.432, 6.067, 23.916], [1.59, 7.715, 18.601], [7.922, 9.572, 18.216], [9.23, 2.485, 20.159], [2.374, 9.564, 23.964], [5.179, 9.555, 23.913], [2.693, 4.308, 22.14], [10.473, 4.319, 21.953], [8.718, 9.815, 15.121], [9.414, 0.728, 18.136], [2.375, 6.058, 23.958], [7.949, 0.809, 22.152], [6.475, 0.807, 23.54], [7.621, 9.56, 23.969], [10.428, 4.267, 19.753], [10.48, 0.81, 21.956], [1.279, 9.612, 20.194], [10.425, 2.571, 23.907], [2.699, 0.808, 22.148], [4.093, 0.732, 18.257], [5.23, 7.8, 21.955], [7.951, 7.813, 22.159], [4.957, 7.654, 16.492], [1.54, 0.557, 18.116], [5.945, 5.917, 16.466], [5.222, 4.305, 21.947], [2.369, 2.563, 23.958], [9.066, 6.28, 15.762], [5.355, 0.78, 19.87], [1.244, 2.601, 19.692], [2.82, 2.342, 18.434], [10.481, 7.824, 21.964], [9.89, 2.368, 15.259], [7.945, 4.314, 22.146], [3.813, 6.058, 22.43], [7.616, 2.56, 23.958], [9.063, 6.063, 22.443], [1.225, 4.312, 23.536], [3.055, 6.108, 18.468], [5.228, 0.802, 21.952], [3.956, 9.814, 20.373], [5.178, 6.051, 23.908], [2.808, 9.528, 18.84], [9.365, 7.924, 18.116], [10.451, 7.977, 19.876], [7.739, 5.589, 17.261], [5.174, 2.558, 23.905], [4.085, 4.212, 18.249], [9.203, 4.226, 18.174], [1.231, 7.813, 23.546], [1.226, 0.812, 23.541], [3.987, 5.854, 20.256], [3.814, 9.559, 22.435], [7.621, 6.056, 23.967], [9.059, 2.564, 22.433], [9.697, 6.103, 20.309], [10.431, 9.571, 23.927], [3.809, 2.559, 22.429], [6.497, 2.528, 19.334], [1.685, 0.6, 14.774], [9.254, 9.598, 20.208], [8.092, 2.415, 18.142], [7.144, 0.781, 17.218], [6.471, 4.308, 23.535], [0.158, 0.801, 19.794], [9.067, 9.564, 22.447], [2.7, 7.811, 22.151], [5.362, 4.331, 19.855], [2.676, 2.79, 16.562], [1.301, 5.143, 18.519], [1.539, 2.731, 14.643], [0.45, 6.867, 16.775], [3.818, 5.879, 12.554], [6.617, 10.376, 15.202], [9.26, 8.056, 14.041], [5.911, 4.697, 14.06], [4.864, 3.54, 11.998], [2.508, 9.161, 13.985], [4.068, 2.537, 20.271], [4.115, 8.04, 18.248], [10.438, 0.305, 16.017], [4.978, 3.584, 15.982], [6.754, 8.547, 16.943], [6.803, 5.378, 19.04], [5.089, 7.816, 11.578], [4.668, 9.058, 15.14], [0.605, 8.502, 15.467], [6.688, 9.887, 19.632], [8.03, 3.403, 14.276], [7.394, 3.691, 16.59]]}, "structure_after_r2SCAN": {"cell_angstrom": [10.5, 10.5, 29.0], "elements": "O Si O O O O O O Si Si O O O Si O O O Si O O Si O O O Si Si O Si Si Si Si O O O O O O Si Si O Si O Si O O O O O Si Si O O O Si O O O Si O O Si O Si O O Si Si O O O O O Hf O O O Hf O O O O O O O O O Hf O Hf O O O O O O O Hf O O O O O Hf O Hf O O O Hf O Hf Hf Hf O O O Hf O Hf Hf O O O Hf Hf O Hf O Hf O O Hf O O O Hf O Hf Hf Hf O Hf O O Eu Eu O Eu Eu O O Pr O O Eu Pr O O O O O O Eu O", "tags": "11000011000111110101000110110001100010001001010111000100100101010110100021211122221122221212212211122111121222221212111121122122212211111212211111111111111111111111", "positions_angstrom": [[3.043, 6.79, 16.533], [0.803, 1.072, 9.074], [7.84, 9.416, 5.498], [8.157, 5.403, 7.288], [1.144, 0.239, 5.745], [3.814, 4.537, 5.486], [6.842, 9.033, 10.117], [6.594, 1.034, 9.639], [5.002, 1.686, 6.021], [2.759, 5.348, 6.448], [5.724, 2.92, 5.275], [3.284, 10.13, 12.109], [4.373, 10.248, 9.644], [3.182, 0.193, 10.659], [8.551, 4.627, 12.392], [7.561, 6.656, 10.955], [7.448, 3.324, 8.796], [8.835, 5.624, 11.178], [1.737, 1.59, 7.867], [2.306, 7.411, 10.822], [8.158, 5.497, 5.66], [0.932, 2.723, 5.547], [3.029, 6.828, 5.867], [9.169, 4.961, 9.706], [4.497, 4.748, 13.208], [9.995, 9.21, 8.551], [10.242, 8.503, 10.006], [1.554, 2.934, 11.075], [6.322, 9.556, 6.064], [4.019, 7.942, 6.482], [8.679, 4.283, 8.338], [4.638, 5.86, 9.977], [10.246, 6.431, 11.514], [1.177, 5.092, 6.347], [6.14, 9.698, 7.682], [0.122, 8.522, 5.502], [1.041, 2.952, 12.529], [4.744, 5.787, 8.344], [5.435, 4.437, 5.729], [9.903, 0.354, 8.6], [3.857, 6.84, 11.112], [5.652, 0.36, 5.404], [0.051, 3.935, 6.125], [3.09, 1.92, 10.85], [9.838, 3.474, 7.52], [4.984, 3.255, 9.527], [8.956, 8.503, 7.538], [1.72, 0.048, 9.956], [0.664, 7.753, 11.18], [6.176, 2.385, 8.876], [4.578, 7.365, 7.919], [5.369, 8.294, 5.651], [9.338, 4.465, 5.171], [6.718, 8.0, 11.392], [8.583, 6.984, 5.26], [2.973, 9.179, 6.392], [0.506, 2.366, 10.001], [1.333, 9.26, 6.349], [5.412, 1.902, 7.566], [2.532, 4.164, 10.596], [9.041, 8.372, 5.916], [7.333, 8.531, 12.774], [1.845, 1.586, 6.248], [3.406, 4.129, 14.221], [5.596, 4.886, 7.292], [3.968, 3.384, 10.717], [5.966, 10.07, 9.263], [3.397, 1.702, 5.838], [0.599, 8.566, 12.586], [3.217, 5.222, 8.031], [0.969, 8.95, 7.906], [6.674, 5.241, 5.031], [6.429, 8.195, 23.566], [6.238, 2.247, 14.726], [10.385, 6.456, 23.94], [1.545, 8.054, 18.7], [7.85, 9.93, 18.328], [9.16, 2.872, 20.193], [2.327, 9.953, 23.987], [5.132, 9.944, 23.936], [2.646, 4.697, 22.163], [10.426, 4.708, 21.976], [8.587, 10.079, 14.983], [9.358, 1.083, 18.23], [2.328, 6.447, 23.981], [7.902, 1.198, 22.176], [6.428, 1.196, 23.563], [7.574, 9.949, 23.993], [10.351, 4.639, 19.793], [10.432, 1.2, 21.98], [1.216, 9.984, 20.237], [10.378, 2.96, 23.93], [2.651, 1.198, 22.172], [4.038, 1.101, 18.296], [5.182, 8.19, 21.978], [7.904, 8.202, 22.182], [4.888, 7.951, 16.568], [1.497, 0.931, 18.209], [5.865, 6.22, 16.469], [5.175, 4.694, 21.97], [2.322, 2.952, 23.982], [8.949, 6.556, 15.802], [5.274, 1.167, 19.915], [1.162, 2.982, 19.723], [2.752, 2.699, 18.49], [10.434, 8.214, 21.987], [9.764, 2.628, 15.325], [7.898, 4.704, 22.17], [3.766, 6.447, 22.453], [7.569, 2.949, 23.982], [9.016, 6.452, 22.466], [1.178, 4.701, 23.56], [2.996, 6.455, 18.538], [5.181, 1.191, 21.975], [3.898, 10.193, 20.406], [5.131, 6.44, 23.932], [2.748, 9.886, 18.898], [9.369, 8.409, 18.126], [10.398, 8.371, 19.921], [7.64, 5.847, 17.277], [5.127, 2.948, 23.929], [4.037, 4.572, 18.291], [9.146, 4.576, 18.188], [1.184, 8.202, 23.57], [1.178, 1.201, 23.564], [3.946, 6.216, 20.293], [3.767, 9.948, 22.458], [7.574, 6.445, 23.991], [9.011, 2.953, 22.456], [9.641, 6.491, 20.312], [10.384, 9.96, 23.951], [3.762, 2.948, 22.452], [6.418, 2.881, 19.344], [1.594, 0.842, 14.846], [9.192, 9.972, 20.267], [8.041, 2.752, 18.208], [7.163, 1.088, 17.26], [6.424, 4.697, 23.558], [0.115, 1.179, 19.848], [9.02, 9.953, 22.47], [2.652, 8.2, 22.175], [5.299, 4.685, 19.89], [2.63, 3.136, 16.62], [1.258, 5.479, 18.6], [1.445, 2.997, 14.687], [0.38, 7.131, 16.848], [3.741, 6.003, 12.492], [6.468, 10.666, 15.277], [9.18, 8.229, 14.01], [5.852, 4.983, 14.029], [4.802, 3.649, 12.034], [2.413, 9.413, 14.056], [3.997, 2.914, 20.306], [4.03, 8.386, 18.294], [10.274, 0.532, 16.062], [4.876, 3.962, 16.028], [6.644, 8.896, 17.062], [6.733, 5.72, 19.064], [5.066, 7.873, 11.433], [4.542, 9.276, 15.17], [0.533, 8.75, 15.454], [6.622, 10.301, 19.716], [7.889, 3.641, 14.301], [7.285, 3.974, 16.656]]}, "notes_on_the_results": {"known_limit": "Where our DFT code holds a lanthanide's 4f shell in the core, it uses pslibrary's PAW files with an added f projector. That projector was set by agreement with VASP, so a repeat in VASP isn't wholly independent. "}, "run_times": ["melt and quench of 2 cells with the learned potential PET-MAD, 64 runs (164 atoms): 2,054 to 5,279 s each on 4 vCPUs (AMD EPYC, Intel Xeon).", "r²SCAN relaxation in VASP, 128 runs (164 atoms): 1,186 to 5,922 s each on 16 vCPUs (AMD EPYC, Intel Xeon).", "HSE06 single point in VASP, 4 runs (164 atoms): 1,214 to 2,394 s each on 16 vCPUs (AMD EPYC)."]}